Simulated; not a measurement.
{"formula": "MgGa4O7", "space_group": "C2/c", "property": "point defect", "of": {"defect": "Ga vacancy", "site": ["Ga", "8f", 0.1212, 0.4359, 0.7133]}, "method": {"name": "HSE06 supercell at one k-point, with the atoms held where r²SCAN left them after a search in PBEsol, and corrected for its size", "program": "VASP 6.6.1, with our DFT code for the band gap and the permittivities, and pydefect 0.10.1 for the correction"}, "notes": ["The remaining notes are on the crystal's structure and ground state.", "The gap in r²SCAN is typically 20 to 30% too narrow, by our tests."], "caution": "Some of these results are doubtful; see the notes after them.", "structure": {"cell": {"a": 12.581, "b": 8.856, "c": 5.471, "beta": 104.97}, "sites": [["Mg", "4e", 0, 0.2194, 0.25], ["Ga", "8f", 0.1212, 0.4359, 0.7133], ["Ga", "8f", 0.1465, 0.0836, 0.8319], ["O", "4e", 0, 0.4541, 0.25], ["O", "8f", 0.1014, 0.2414, 0.6141], ["O", "8f", 0.1053, 0.0849, 0.1302], ["O", "8f", 0.1994, 0.4364, 0.0553]], "relaxed_in": "r²SCAN", "starting_structure": "a guess, made by putting other elements into another crystal's structure, and relaxing or resizing it with learned potentials"}, "values": {"stable_charges": null, "transition_levels": null}, "ground_state": {"method": "r²SCAN", "program": "our DFT code", "energy_above_hull_meV_per_atom": 41, "magnetic_order": "none"}, "notes_on_the_results": {"notes": ["Charges from +3 to −3 were calculated, in a supercell of 96 atoms whose images lie 10.4 Å apart. There, at one mean-value k-point, away from Γ, VASP relaxed 61 defect structures with PBEsol, and then, with r²SCAN, the best at each charge that the defect held. A relaxation stops, often at its first step in the second functional, once it is predicted to gain under 4 meV more in the first or 8 meV in the second, and that gain is counted. One that runs out of steps may have up to 50 meV left. The size correction (after Kumagai and Oba) uses a static permittivity of 6 to 26 by axis. Of two sites it is on the one that is lowest at a charge of −3, by 0.66 eV in PBEsol. Its other charges were started only there, and on another site its levels may differ.", "VASP then ran HSE06 on seven of the defect's structures and on the perfect cell, with the atoms held. Those are the states that were stable in r²SCAN or might become so, and the hybrid hasn't tested any other charge. The valence-band top is the perfect cell's highest level, moved by r²SCAN's step from its k-point to the true top, and the gap of 4.5 eV is HSE06's by our DFT code.", "Its levels in HSE06 aren't settled, since not every run finished soundly.", "Counting from the valence-band top, the study from r²SCAN's energies, in the same gap, has (+2/+1) at 0.98 eV; (+1/0) at 1.51 eV; (0/−1) at 1.63 eV; (−1/−2) at 2.39 eV; (−2/−3) at 3.06 eV.", "These further numbers aren't settled. By HSE06's own states, at +2, +1, 0, −1, −2 and −3, (+2/+1) lies 0.89 eV above the valence-band top, (+1/0) lies 1.60 eV above the valence-band top, (0/−1) lies 1.79 eV above the valence-band top, (−1/−2) lies 1.83 eV below the conduction-band bottom and (−2/−3) lies 1.37 eV below the conduction-band bottom."], "on_the_method": {"known_error": "This sort of defect wasn't checked systematically, but donors' levels deeper than 0.1 eV were 0.3 eV from measured ones on average, and anion vacancies' 0.5 eV."}}, "run_times": {"this_property": ["Our DFT code, r²SCAN single point (24 atoms, 36 k-points): 10 s on 4 vCPUs (Intel Xeon).", "Our DFT code, HSE06 single point with band energies (24 atoms, 30 k-points, bands at 2 k-points): 93 s on 16 vCPUs (Intel Xeon).", "Our DFT code, r²SCAN single point with band energies (24 atoms, 64 k-points, bands at 4 k-points): 21 s on 4 vCPUs (Intel Xeon).", "Our DFT code, r²SCAN DFPT Γ-point phonons, permittivity and Born charges with their ground state (24 atoms, 36 k-points, further k-points of its own for the field's response): 65 s on 16 vCPUs (AMD EPYC).", "pydefect, finite-size charge corrections, 71 runs: 2 to 4 s each on 4 vCPUs, summing to 3.3 min.", "Its runs, timed or not, include those on the perfect crystal, and the semilocal search for the defect's structures."]}}